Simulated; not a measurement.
{"formula": "CoPtO2", "space_group": "R-3m", "property": "band gap", "method": {"name": "HSE06, without phonons or spin–orbit coupling", "program": "dft", "known_error": "In our tests HSE06 closed several narrow gaps, of up to 0.3 eV, and an optical one of 0.75 eV. A zero can also be false where the real crystal has a lower symmetry."}, "notes": ["No moments were allowed, so a gap that needs them would be missed.", "The calculation keeps the crystal's symmetry, so it could miss a gap that needs orbitals or charges to order, or atoms to pair."], "caution": "The crystal's structure or ground state is in some doubt; see the notes after the results.", "structure": {"cell": {"a": 2.825, "c": 17.808}, "sites": [["Co", "3a", 0, 0, 0], ["Pt", "3b", 0, 0, 0.5], ["O", "6c", 0, 0, 0.3879]], "relaxed_in": "r²SCAN+U (U = 2.3 eV on Co)", "starting_structure": "a calculated one from the Materials Project"}, "values": {"band_gap_eV": 0.0, "band_gap_with_spin_orbit_eV": null}, "measured": ["Measured: band gap 0 eV (delafossite 3R, metallic, no gap)."], "ground_state": {"method": "r²SCAN+U", "program": "dft", "energy_above_hull_meV_per_atom": 0, "band_gap_eV": 0.0, "band_gap_with_spin_orbit_eV": 0.0, "magnetic_order": "none"}, "notes_on_the_results": {"notes": ["HSE06 with spin–orbit coupling wasn't run.", "The remaining notes are on the crystal's structure and ground state.", "The crystal comes out as a metal with its U, which suits insulators: a U favours moments, and an order of charges or orbitals that would open a gap can be missed."]}, "run_times": {"this_property": ["HSE06 single point, 2 runs (4 atoms, 432 k-points): 15 to 25 s each on 16 vCPUs (AMD EPYC)."]}}